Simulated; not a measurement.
{"film": "amorphous In–Zn oxide (In:Zn = 1:2)", "defect": "an oxygen vacancy", "method": "Plane-wave PAW DFT in VASP 6.6.1, with the potentials In_d, Ga_d_GW, Zn, O and H, at 450 eV, in a periodic amorphous cell of about 72 metal atoms, made self-consistent at the one k-point (¼, ¼, ¼). Each run begins with a rough one in PBEsol, which in a charged cell gives a BRMIX warning, as it starts from neutral atoms. Every run is a single point at a structure that r²SCAN relaxed in our DFT code, in a cell that a learned potential had quenched. A defect's structure is a minimum from a search about one site. It needn't be the lowest there, nor its charge the stable one. The cell has one defect for about 100 O, and a uniform background cancels any charge. Its O are matched to the perfect film's by the least movement, which also names any vacant site, and a distance from the defect is from the nearest of that site and its H. r²SCAN and LAK are meta-GGAs, and HSE06 is a screened hybrid. A quadrupole coupling, as NMR sees it, is C_Q = eQV_zz/h, where V_zz is the largest principal value in size of the electric field gradient at the nucleus, with the atoms at rest and no spin. η is that tensor's asymmetry, from 0 to 1, and near 1 the sign of C_Q means little. Q is 2.85783 for ²H, −25.58 for ¹⁷O, 772 for ¹¹⁵In, 107 for ⁷¹Ga and 122 for ⁶⁷Zn, in mb (Pyykkö, Mol. Phys. 116, 1328, 2018), the last good to 8%. The cores are frozen, so their polarisation is left out. The atoms described are any H, any hydroxyl's O, the nearest metal to any H on metal and, where electrons are trapped, the nearby metal or pair of metals whose spheres gain most s electrons in r²SCAN. Beside an H, those must also match the metals that hold the electrons in our DFT code. If that leaves no O or no metal, the most changed one is added, which is that within 4 Å whose 1s level the defect moves most, up or down. In, Ga and Zn count as bonded to O within 2.65, 2.35 and 2.5 Å, and to H within 2.45, 2.2 and 2.25, and H to O within 1.3.", "film's_making": "The film is modelled by 7 cubic, periodic and stoichiometric cells of 156 atoms, with no surface and no hydrogen of their own. A learned potential cooled each from a melt, at 10 K/ps from 1,900 to 700 K, at no pressure. 1 more of this film's cells was dropped for beginning to crystallise. r²SCAN relaxed the cells to zero pressure, though a cube keeps a shear stress of about 1 GPa, and aged them: it put a vacancy (neutral, and +2) or a proton at each O, or a hydride beside each metal atom, relaxed, undid that and relaxed again, and kept any form that was over 0.04 eV lower with no O–O or metal–metal bond. A wider search can still find lower ones. A sputtered or ALD film isn't made so, and its structure may differ.", "known_errors": "Against PySCF's r²SCAN with all electrons in 11 small molecules, the gradients at In, Ga and Zn were on average 10 to 12% too small with the usual potentials, and 2 to 4% with semicore ones, which free the next s and p shells. With either they were about 4% too small at O, and 3% too large at H. In four cells of amorphous InGaZnO₄, semicore potentials raised In's by 10%, Ga's by 9% and Zn's by 4%. No value here is corrected for that. In five defects' cells with the usual potentials, a cutoff of 600 eV or four k-points moved an element's in r²SCAN by under 1% on average. No larger cell was tried, and no second code has repeated a film.", "lab_check": "Against seven measured couplings of Zn, Ga and O in crystalline oxides and hydroxides, r²SCAN's median miss was 20%, which misses our bar of 15%, LAK's 20% and HSE06's 18%. r²SCAN's were 20 to 26% too small at three Ga, 43% at the one Zn, and up to 17% too large at three O. With semicore potentials, which we tried afterwards, its median miss was 18%. We found none at In or H, or in a film.", "series": "Quadrupole couplings: oxygen vacancies in amorphous In–Zn oxide (In:Zn = 1:2)", "cell": {"name": "cell 2, site 138", "atoms_with_no_defect": "In24 Zn48 O84", "side_Å": 12.53, "film's_density_g/cm³": 6.17}, "charge": "+2", "metals_about_the_vacant_site_in_the_perfect_film": "InZn3", "atoms_within_4_Å_of_the_defect_or_described_below,_by_their_numbers_in_this_cell,_xyz_in_Å": "the vacant site: 0.00 0.00 0.00; In 14: -0.71 -1.32 -1.71; O 138: -0.56 0.71 -2.12; Zn 52: 0.13 2.18 -1.02; Zn 68: 1.60 -0.29 1.96; Zn 29: -1.41 1.47 1.70; O 131: 0.23 0.98 2.56; O 127: 1.97 2.15 -0.32; O 103: -2.60 -1.19 -0.79; O 128: -1.20 2.76 0.33; O 133: -0.42 -3.07 -0.52; O 106: 1.86 -2.18 1.31; O 129: -1.30 -1.74 2.28; Zn 48: 0.00 -2.98 1.39; Zn 42: -2.91 -1.17 1.18; O 91: 1.33 -2.05 -2.44; O 126: -3.14 0.66 1.85; O 152: 3.35 0.36 1.73; Zn 47: -0.42 -0.57 3.74; In 15: 3.83 0.97 -0.21", "about_this_form": ["The perfect film here is a lower form of the cell, to which the search for this defect led."], "nuclei": [{"nucleus": "¹⁷O of atom 131", "is": "the most changed O within 4 Å", "neighbours_(and_how_many_O_each_metal_has)": "Zn at 1.92 Å (3 O), Zn at 1.96 Å (4 O), Zn at 2.03 Å (4 O), Zn at 2.06 Å (5 O)", "from_the_defect_Å": 2.75, "in_the_perfect_film": "Zn at 1.96 Å (4 O), Zn at 1.97 Å (4 O), Zn at 1.99 Å (4 O), Zn at 2.04 Å (4 O)", "moved_from_there_Å": 0.08, "in_the_perfect_film_in_r²SCAN": {"C_Q_MHz": -2.28, "η": 0.86}, "C_Q_MHz": {"r²SCAN": 3.27, "LAK": 3.19, "HSE06": 3.29}, "η": {"r²SCAN": 0.13, "LAK": 0.15, "HSE06": 0.13}}, {"nucleus": "⁶⁷Zn of atom 29", "is": "the most changed metal within 4 Å", "neighbours": "O at 1.89, 1.92 and 1.92 Å; nearest metal Zn at 3.06 Å", "from_the_defect_Å": 2.65, "in_the_perfect_film": "O at 1.96, 1.97, 1.97 and 2.19 Å; nearest metal Zn at 2.80 Å", "moved_from_there_Å": 0.46, "in_the_perfect_film_in_r²SCAN": {"C_Q_MHz": 27.6, "η": 0.2}, "C_Q_MHz": {"r²SCAN": 55.3, "LAK": 56.4, "HSE06": 55.7}, "η": {"r²SCAN": 0.04, "LAK": 0.04, "HSE06": 0.05}}], "other_atoms_within_4_Å": {"columns": "the atom (and its neighbours), its distance from the defect in Å, C_Q in MHz in the perfect film in r²SCAN, the same here in r²SCAN, LAK and HSE06, and η here in r²SCAN", "rows": ["In 14 (5 O) 2.27 170 218 214 231 0.65", "O 138 (In2Zn) 2.31 3.90 4.81 4.45 5.08 0.72", "Zn 52 (4 O) 2.41 -14.5 16.0 16.5 16.4 0.34", "Zn 68 (4 O) 2.54 27.5 31.8 32.4 32.3 0.37", "O 127 (InZn3) 2.93 1.48 -2.03 -1.80 -2.21 0.73", "O 103 (InZn3) 2.97 1.56 1.34 1.31 -1.42 0.93", "O 128 (Zn4) 3.03 2.53 2.41 2.28 2.52 0.44", "O 133 (InZn3) 3.14 2.07 -3.04 -2.90 -3.21 0.97", "O 106 (Zn4) 3.15 2.64 -2.40 -2.33 -2.46 0.85", "O 129 (InZn3) 3.15 -1.99 -1.94 -1.82 -2.08 0.54", "Zn 48 (4 O) 3.28 7.6 9.4 9.6 9.5 0.76", "Zn 42 (4 O) 3.35 -18.8 -16.7 -17.0 -17.4 0.21", "O 91 (InZn3) 3.45 -1.52 -1.44 -1.29 -1.53 0.62", "O 126 (In2Zn2) 3.70 2.45 2.69 2.58 2.75 0.55", "O 152 (InZn3) 3.79 2.22 2.26 2.11 2.39 0.58", "Zn 47 (5 O, was 4 O) 3.81 11.4 -9.7 -10.1 -10.1 0.89", "In 15 (5 O) 3.96 190 207 205 218 0.79"]}, "run_times": ["r²SCAN ground state, with core levels and field gradients, in VASP, 2 runs (155 to 156 atoms): 587 to 655 s each on 16 vCPUs (AMD EPYC, Intel Xeon).", "LAK ground state, with core levels and field gradients, in VASP (155 atoms): 810 s on 16 vCPUs (AMD EPYC).", "HSE06 ground state, with core levels and field gradients, in VASP (155 atoms): 1,967 s on 16 vCPUs (Intel Xeon)."]}